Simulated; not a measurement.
{"formula": "NiCo2Se4", "space_group": "Fd-3m", "property": "plasma frequency and Fermi velocity", "method": {"name": "r²SCAN", "program": "The DFT code and BoltzTraP2 26.3.1", "known_error": "In our tests on 28 metals, its plasma frequencies missed the measured ones by 13% in the median and were mostly too high, most of all in the magnets Fe and FeSn, at 1.7 and 2.6 times the measured."}, "notes": ["BoltzTraP2 interpolated the bands from 84 irreducible k-points. The sums over the Fermi surface are at 300 K, without spin–orbit coupling. The plasma frequency is Drude's, unscreened. All electrons are taken to have one mean free path λ, which isn't calculated. Correlations that make electrons heavier are left out."], "caution": "The crystal's structure or ground state is in some doubt; see the notes after the results.", "structure": {"origin_choice": 2, "cell": {"a": 9.825}, "sites": [["Ni", "8a", 0.125, 0.125, 0.125], ["Co", "16d", 0.5, 0.5, 0.5], ["Se", "32e", 0.2589, 0.2589, 0.2589]], "relaxed_in": "r²SCAN", "starting_structure": "a calculated one from the Alexandria database"}, "values": {"plasma_frequency_eV": 2.42, "rms_fermi_velocity_1e5_m_per_s": 3.23, "resistivity_times_mean_free_path_1e-16_ohm_m2": 30.0}, "ground_state": {"method": "r²SCAN", "program": "dft", "energy_above_hull_meV_per_atom": 0, "magnetic_order": "none"}, "notes_on_the_results": {"notes": ["On their own k-mesh, these sums have 0.36 states per eV and atom at the Fermi level.", "The remaining notes are on the crystal's structure and ground state.", "Learned potentials relaxed some other structures of this formula and put them higher, and DFT didn't calculate them, so one may still be lower."]}, "run_times": {"this_property": ["r²SCAN single point with band energies, 2 runs (14 atoms, 6×6×6 k-mesh): 27 s (bands at 20 k-points) and 28 s (bands at 45 k-points) on 4 vCPUs (Intel Xeon).", "r²SCAN single point with band energies, 3 runs (14 atoms, 6×6×6 k-mesh): from 16 s (bands at 84 k-points) to 65 s (bands at 320 k-points) on 16 vCPUs (Intel Xeon), summing to 2.3 min.", "BoltzTraP2, band interpolation and Boltzmann transport, 3 runs (14 atoms, 6 bands): from 2 s (45 irreducible k-points) to 3 s (84 irreducible k-points) on 4 vCPUs (AMD EPYC), summing to 8 s.", "Together these used 41 vCPU-minutes."]}}